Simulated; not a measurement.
{"formula": "Cr4AlSi", "space_group": "P4/mmm", "property": "magnetic moments under pressure", "method": {"name": "r²SCAN, from cells of slightly less and more volume with the shape and atoms relaxed, at 0 K", "program": "dft", "known_error": "In our tests of r²SCAN on three strongly magnetic metals, the net moment's fall with pressure was within 12% of the measured one in two of them, but three times too small in YFe₂, and in 29 crystals whose d ln m/d ln V was 1 or more, another meta-GGA found no magnetic order in half, and typically differed by a factor of two in the rest."}, "notes": ["r²SCAN can give V, Cr or Mn moments that are too large, or that the real metal lacks, and may then make it far too soft. In one test, on ten metals in which a third or more of the atoms were of those elements and had at least 1 μB, three bulk moduli were 24 to 43% below the measured ones, and the rest within 18%.", "The remaining notes are on the crystal's structure and ground state.", "r²SCAN puts the magnetic metals Cr, Fe and Co too low in energy beside many of their compounds, so one that has been made can seem unstable, most of all where that element is among its competing phases.", "r²SCAN can give a metal moments that are too large, or that the real one lacks, and can choose the wrong order."], "caution": "Some of these results are doubtful; see the notes after them.", "structure": {"cell": {"a": 2.99, "c": 8.419}, "sites": [["Cr", "2g", 0, 0, 0.3394], ["Cr", "2h", 0.5, 0.5, 0.1818], ["Al", "1a", 0, 0, 0], ["Si", "1d", 0.5, 0.5, 0.5]], "relaxed_in": "r²SCAN", "starting_structure": "a calculated one from the Open Quantum Materials Database"}, "values": {"log_moment_slope_with_log_volume": 3.53, "hydrostatic_bulk_modulus_GPa": 94.6}, "ground_state": {"method": "r²SCAN", "program": "dft", "energy_above_hull_meV_per_atom": 87, "magnetic_order": "ferrimagnetic"}, "notes_on_the_results": {"notes": ["With 2% less and more volume (steps of 0.02 in ln V), and the shape and atoms relaxed, in the same magnetic order, the pressure changes by +2.17 and −1.61 GPa, which is a bulk modulus of 94.6 GPa. Each 1% of volume changes a by 0.25% and c by 0.50%.", "The integral of the spin density's size, which is 1.48 μB per atom, changes by −6.88% when squeezed and by +7.24% when stretched, so d ln m/d ln V is 3.53. The net moment changes by −0.195 and +0.162 μB per formula unit.", "Its elastic constants didn't settle whether the structure is mechanically stable, and these results are for it with its symmetry kept."]}, "run_times": {"this_property": ["r²SCAN relaxation in a fixed cell, 7 runs (6 atoms, 1,152 k-points, spin-polarised): from 13 s (2 steps) to 22 s (4 steps) on 16 vCPUs (Intel Xeon), summing to 1.9 min."]}}